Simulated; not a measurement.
{"formula": "Ca2AuIn", "space_group": "P4/mmm", "property": "electric field gradients and quadrupole couplings", "method": {"name": "r²SCAN", "program": "dft", "known_error": "These runs use's own PAW data, which differ from the ground state's."}, "notes": ["The gradients are for atoms at rest. Vzz is the tensor's principal value of largest size. A coupling is the size of eQVzz/h, for the isotope's tabulated quadrupole moment Q (Stone, IAEA, INDC(NDS)-0833, 2021).", "Spin–orbit coupling is left out, which can move the gradients at and beside Au and In. In our tests it moved some heavy elements' by next to nothing, and Bi's in Bi₂Se₃ by over half."], "caution": "Some of these results are doubtful; see the notes after them.", "structure": {"cell": {"a": 3.602, "c": 7.98}, "sites": [["Ca", "2g", 0, 0, 0.2258], ["Au", "1c", 0.5, 0.5, 0], ["In", "1d", 0.5, 0.5, 0.5]], "relaxed_in": "r²SCAN", "starting_structure": "a calculated one, made by putting other elements into a structure from the Materials Project or the Crystallography Open Database and relaxing it with the learned potential PET-OMat"}, "values": {"sites": {"Ca": {"Vzz_1e21_V_per_m2": -0.13, "asymmetry": 0.0, "isotope": "43Ca", "quadrupole_coupling_size_MHz": 0.13, "highest_NQR_line_MHz": 0.028}, "Au": {"Vzz_1e21_V_per_m2": -1.54, "asymmetry": 0.0, "Vzz_axis": "along c", "isotope": "197Au", "quadrupole_coupling_size_MHz": 20.3, "highest_NQR_line_MHz": 10.2}, "In": {"Vzz_1e21_V_per_m2": -9.39, "asymmetry": 0.0, "isotope": "115In", "quadrupole_coupling_size_MHz": 175, "highest_NQR_line_MHz": 29.2}}}, "ground_state": {"method": "r²SCAN", "program": "dft", "energy_above_hull_meV_per_atom": 30, "magnetic_order": "none"}, "notes_on_the_results": {"notes": ["At Au, a coarser mesh of k-points changes the gradient by 10%.", "By Löwdin's projections in the DFT code, Au's d orbitals hold 9.70 electrons, and dxy + dx²−y² − (dxz + dyz)/2 − dz² is 0.00, with z along the axis of Vzz. These counts move charge from anions to cations, so they compare only between sites with like neighbours, and to about 0.03 electron. A positive imbalance makes Vzz more positive, but uneven p orbitals, which aren't counted, often outweigh it.", "The gradient at Au is less sure than the known error says. Those of linear gold(I) were 11 to 38% too small, and those of square-planar gold(III) up to 1.9 mm/s off, most of all where the measured one is near zero.", "At Ca and In, a coarser mesh of k-points may change the gradient by up to a quarter, or by 0.04 × 10²¹ V/m² where it is small."]}, "run_times": {"this_property": ["r²SCAN single point with electric field gradients (4 atoms, 9,680 k-points): 37 s on 4 vCPUs (Intel Xeon).", "r²SCAN single point with electric field gradients on a coarser k-mesh as a check (4 atoms, 3,584 k-points): 28 s on 4 vCPUs (Intel Xeon).", "r²SCAN single point (4 atoms, 2,028 k-points): 28 s on 4 vCPUs (Intel Xeon).", "Together these used 6.2 vCPU-minutes."]}}